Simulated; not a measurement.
{"formula": "Na3Y2MnS6", "space_group": "C2/m", "property": "refractive index and optical absorption", "method": {"name": "r²SCAN by independent particles, moved to HSE06's gap, without excitons, local fields, phonons or spin–orbit coupling", "program": "dft", "known_error": "We have no test on magnets, and in our tests on 54 other crystals with direct gaps over 1.2 eV, it missed the refractive index measured below the gap by 3% on average."}, "notes": ["HSE06 can hold up moments and open a false gap in a compound that is really a metal, as many with one d electron or a mixed valence are.", "The onsets share the error of HSE06's gap. In our tests on 44 magnetic insulators of 3d metals, HSE06 missed the measured gap, mostly an edge of absorption, by 0.7 eV on average, and was usually too wide.", "Coordinates of k are in the reciprocal axes of the conventional cell.", "The remaining notes are on the crystal's structure and ground state.", "r²SCAN can choose the wrong magnetic order, or give one to a crystal that really has none."], "caution": "Some of these results are doubtful; see the notes after them.", "structure": {"cell": {"a": 6.648, "b": 11.666, "c": 6.96, "beta": 108.19}, "sites": [["Na", "2a", 0, 0, 0], ["Na", "4g", 0, 0.3319, 0], ["Y", "4h", 0, 0.1692, 0.5], ["Mn", "2d", 0, 0.5, 0.5], ["S", "4i", 0.2707, 0, 0.7092], ["S", "8j", 0.2368, 0.3412, 0.7276]], "relaxed_in": "r²SCAN", "starting_structure": "a calculated one from the Alexandria database"}, "values": {"refractive_index_at_long_wavelengths": 2.47, "electronic_permittivity": 6.08, "refractive_index_at_589_nm": 2.5, "refractive_index_at_589_nm_by_polarisation": {"along b": 2.37, "nearly perpendicular to the ab plane": 2.36, "at 4° from a": 2.76}, "birefringence_at_long_wavelengths": 0.246, "birefringence_at_589_nm": 0.398, "abbe_number": null, "onset_of_direct_absorption_at_1_per_μm_eV": 0.92, "onset_above_band_gap_eV": 0.25, "onset_of_direct_absorption_at_10_per_μm_eV": 2.36, "direct_absorption_at_589_nm_per_μm": 7.5, "efficiency_of_an_ideal_solar_cell_0.5_μm_thick_by_direct_absorption_percent": 15.4}, "ground_state": {"method": "r²SCAN", "program": "dft", "energy_above_hull_meV_per_atom": 53, "magnetic_order": "ferromagnetic", "kind_of_order_is_decided_in_this_method": false}, "notes_on_the_results": {"notes": ["Every transition is moved up by 0.63 eV, which makes the least direct gap 0.84 eV, as in HSE06. The band gap in HSE06 is 0.67 eV, and without phonons nothing is absorbed between the two.", "The transition across r²SCAN's least direct gap, at a point near k = (0.36, 0, −0.35), is forbidden or nearly so: its Kane energy 2|p|²/m is under 0.01 eV. The first transition at that point whose mean Kane energy is 1 eV or more lies 3.02 eV higher.", "Some polarisation reaches 1 per μm at 0.88 eV, and at 0.97 eV all of them do, a spread of 0.09 eV. The first polarisation lies along b and the last perpendicular to the bc plane, 90° apart.", "Up to 8 eV, the mean ε₂, smoothed by 0.1 eV, has 5 peaks, of which the lowest in energy and the most prominent are 1.6 at 1.1 eV, 2.3 at 2.5 eV, 5.2 at 4.1 eV and 5.7 at 4.9 eV.", "Light of 589 nm lies above the direct gap, so the index there is the real part of a complex one, which we haven't tested and which can change fast with the wavelength. The mean index doesn't rise from 656 nm to 486, where it is 2.56 and 2.34, so it has no Abbe number.", "Sunlight (AM1.5G) offers 61.1 mA/cm² above the band gap of 0.67 eV, of which a film 500 nm thick on a mirror, with no reflection at its front, absorbs 43.6 by direct transitions. With only the radiative loss of a perfect absorber with that gap, a film's efficiency would be 15.4%. That is as uncertain as the absorption near the edge.", "The shift exceeds the gap that it corrects, so the strength of the absorption near the edge is uncertain. Where that absorption is strong, the index is uncertain too, even at long wavelengths. In a magnet one shift for all transitions is crude, and those within an ion's own shell, which colour many such crystals, are missing.", "The remaining notes are on the crystal's structure and ground state.", "The magnetic order is undecided, since the lowest states are too close to rank with confidence.", "The gap depends on the order: in r²SCAN and on the same k-points, another state, with opposed spins and no net moment, has a gap of 0.26 eV.", "Calculated moments can open a gap as narrow as this crystal's in one that is really a metal, as r²SCAN's do in TaSe₂, though a real gap may also be wider."]}, "run_times": {"this_property": ["HSE06 single point with band energies, 3 runs (12 atoms, 30 k-points, spin-polarised): from 20 s (bands at 5 k-points) to 46 s (bands at 8 k-points) on 16 vCPUs, summing to 1.8 min.", "PBEsol+U single point, 2 runs (12 atoms, 12 k-points, spin-polarised): 8 to 9 s each on 4 vCPUs (Intel Xeon).", "PBEsol+U search for the lowest filling of the orbitals (12 atoms, 12 k-points, spin-polarised, light settings): 7 s on 4 vCPUs (Intel Xeon).", "r²SCAN single point with independent-particle optics (12 atoms, 8×8×8 k-mesh, 116 bands, k·p interpolation between the k-points, spin-polarised): 61 s on 16 vCPUs (AMD EPYC).", "r²SCAN single point with independent-particle optics (12 atoms, 8×8×8 k-mesh, 1 k-point for the optics, 31 empty bands, spin-polarised): 83 s on 16 vCPUs (AMD EPYC).", "Together these used 69 vCPU-minutes."]}}